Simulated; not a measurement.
{"formula": "BaBe2(BO3)2", "space_group": "Fddd", "property": "refractive index and optical absorption", "method": {"name": "r²SCAN by independent particles, moved to HSE06's gap, without excitons, local fields, phonons or spin–orbit coupling", "program": "dft", "known_error": "In our tests on 54 crystals with direct gaps over 1.2 eV, it missed the refractive index measured below the gap by 3% on average, while Abbe numbers were about a quarter too high, and absorption near the edge was often only half the measured."}, "notes": ["The onsets share the error of HSE06's gap. In our tests on 19 crystals other than halides to which it gave over 6 eV, HSE06 missed the measured gap, mostly an edge of absorption, by 0.65 eV on average, and was usually too narrow.", "The remaining notes are on the crystal's structure and ground state.", "The gap in r²SCAN is typically 20 to 30% too narrow, by our tests."], "values": {"refractive_index_at_long_wavelengths": 1.66, "electronic_permittivity": 2.75, "refractive_index_at_589_nm": 1.67, "refractive_index_at_589_nm_by_polarisation": {"along a": 1.64, "along b": 1.69, "along c": 1.69}, "birefringence_at_long_wavelengths": 0.05, "birefringence_at_589_nm": 0.052, "abbe_number": 75, "onset_of_direct_absorption_at_1_per_μm_eV": 7.94, "onset_above_band_gap_eV": 0.56, "onset_of_direct_absorption_at_10_per_μm_eV": 8.56, "direct_absorption_at_589_nm_per_μm": 0, "efficiency_of_an_ideal_solar_cell_0.5_μm_thick_by_direct_absorption_percent": 0.0}, "structure": {"origin_choice": 2, "cell": {"a": 6.289, "b": 11.735, "c": 12.999}, "sites": [["Ba", "8a", 0.125, 0.125, 0.125], ["Be", "16g", 0.125, 0.125, 0.5326], ["B", "16f", 0.125, 0.4102, 0.125], ["O", "16f", 0.125, 0.5273, 0.125], ["O", "32h", 0.0819, 0.3521, 0.0361]], "relaxed_in": "r²SCAN", "starting_structure": "a measured one from the Crystallography Open Database"}, "ground_state": {"method": "r²SCAN", "program": "dft", "energy_above_hull_meV_per_atom": 0, "magnetic_order": "none"}, "notes_on_the_results": {"notes": ["Every transition is moved up by 1.12 eV, which makes the least direct gap 7.51 eV, as in HSE06. The band gap in HSE06 is 7.37 eV, and without phonons nothing is absorbed between the two.", "The transition across r²SCAN's least direct gap, at Γ, is forbidden or nearly so: its Kane energy 2|p|²/m is under 0.01 eV. The first transition at that point whose mean Kane energy is 1 eV or more lies 0.43 eV higher.", "Direct absorption that is under 1 per μm, but can still matter in a thick piece, begins at the least direct gap of 7.51 eV.", "Some polarisation reaches 1 per μm at 7.78 eV, and at 7.97 eV all of them do, a spread of 0.19 eV. By axis, it is first reached at 7.78 eV along a, 7.97 eV along b and 7.92 eV along c.", "Up to 15 eV, the mean ε₂, smoothed, has a peak of 3.9 at 10.9 eV."]}, "run_times": {"this_property": ["HSE06 single point with band energies (22 atoms, 3×3×3 k-mesh, bands at 6 k-points): 12 s on 16 vCPUs (AMD EPYC).", "r²SCAN single point with independent-particle optics, 2 runs (22 atoms, 96 k-points): 19 s (1 k-point for the optics, 51 empty bands) and 6.3 min (71 empty bands) on 4 vCPUs (AMD EPYC).", "Together these used 30 vCPU-minutes."]}}